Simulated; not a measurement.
{"formula": "MgCuP", "space_group": "Pnma", "property": "electronic permittivity and Born charges", "method": {"name": "HSE06 perturbation theory, with the ions held, on the structure from r²SCAN", "program": "dft", "known_error": "In our tests of HSE06 on 19 crystals without moments, the electronic permittivity was typically 2% from the measured one, and at worst 35% too low."}, "notes": ["The structure's stability wasn't tested in HSE06."], "caution": "Some of these results are doubtful; see the notes after them.", "values": {"electronic_permittivity": null, "refractive_index": null, "principal_refractive_indices": null, "birefringence": null, "reflectance_below_the_gap": null, "electronic_polarisability_Å3_per_formula_unit": null, "electronic_permittivity_tensor": null, "born_charges_e": null}, "structure": {"cell": {"a": 6.494, "b": 3.824, "c": 7.089}, "sites": [["Mg", "4c", 0.0311, 0.25, 0.1802], ["Cu", "4c", 0.1253, 0.25, 0.5615], ["P", "4c", 0.2537, 0.25, 0.8785]], "relaxed_in": "r²SCAN", "starting_structure": "a calculated one from the Materials Project"}, "ground_state": {"method": "r²SCAN", "program": "dft", "energy_above_hull_meV_per_atom": 0, "magnetic_order": "none"}, "notes_on_the_results": {"notes": ["The numbers that follow are only as calculated, and are too unsure to count as results. The response to a field didn't converge with the k-points of our usual mesh, and no finer one was run.", "Electronic permittivity ε∞, with the ions held: 11.51 along a, 11.16 along b and 11.81 along c, with a mean of 11.49. Well below the gap and above the vibrations, the mean gives a refractive index of 3.390, and the birefringence is 0.095.", "Born charges in e, as means over directions: Mg +2.46 (principal values +2.18, +2.59 and +2.60), Cu +0.46, P −2.91.", "Where the gap without exact exchange is narrow or closed, as it is here, HSE06's electronic permittivity can be far off.", "The remaining notes are on the crystal's structure and ground state.", "In r²SCAN, a gap as narrow as this crystal's is often half the real one, or less."]}, "run_times": {"this_property": ["HSE06 single point (12 atoms, 54 k-points): 20 s on 16 vCPUs (AMD EPYC).", "HSE06 DFPT permittivity and Born charges with their ground state (12 atoms, 54 k-points): 13 min on 16 vCPUs (AMD EPYC).", "Together these used 3.4 vCPU-hours."]}}